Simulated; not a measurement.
{"material": "amorphous SiO₂/largely crystalline HfO₂ with an oxide layer of 75% C and 25% Al", "family": "dipole layers between amorphous silica and largely crystalline hafnia", "design": {"dopant": "C", "codopant": "Al", "share": 25}, "added_cations_1e14_per_cm2": {"Al": 1.81, "C": 5.44}, "method": "Learned potentials made this structure. NEP89 quenched the two films, and PET-MAD relaxed them, and then, with every mass set to 25 u, melted the middle of the stack at 5000 K, held it at 3200 K for 4.5 ps, cooled it to 1400 K in 9 ps and then to 100 K, and relaxed it. r²SCAN at 500 eV (PAW, Γ point, dipole correction) then relaxed it for up to 12 steps, towards 0.12 eV/Å. Atoms tagged 0 stayed where the potentials put them, and those tagged 2 moved as one body. The undoped stacks' and crystalline oxides' values were calculated beforehand in the DFT code, with the same PAW files. A threshold shift is the vacuum step of a blank, which is the same stack with a layer of HfO₂, less this stack's. In trials with C alone, no chain of bonds joined the silica to the hafnia in 12 of 16 cells. The shift of such a cell is that of two separate faces with the oxide between them, and not of a bonded gate stack. About half of the carbon was free CO₂.", "check_against_measurements": "This method missed its check: for six elements, differences between mean shifts were 0.32 V off, where 0.25 was allowed and predicting no change gives 0.44. That supports a large change's direction, and not its size. The other quantities are unchecked. Measured with Al alone, in other stacks: +40 mV for each 10¹⁴/cm² (Suarez-Segovia et al., IEEE Electron Device Letters), and +0.12 V for 0.56 nm of its oxide (Zheng et al., IEEE Transactions on Electron Devices, 2022). No measured shift was compared for C.", "limits": "There is no silicon channel, gate metal or fixed charge, and the layer was put at the interface by hand. The potentials have no explicit long-range electrostatics. PET-MAD's energies favour large dipoles more than r²SCAN's do, so it probably exaggerates differences between layers. The slab's free faces can set its gap. The melt's height is fixed by an assumed volume for each oxide, which the added thickness mostly repeats.", "note": "This is one small glass. Its step scatters from glass to glass by 0.6 to 1.2 V, depending on the layer, so only the mean of many is a prediction. A state's shares are as the DFT code divides it among the atoms, and another division would give other shares.", "zero_of_the_shifts": "The blank only adds HfO₂ to HfO₂, which should shift nothing, yet its vacuum step lies 0.26 ± 0.05 V from that of the stack with no layer, for an unknown cause. So the zero of these shifts is unsure by about that much, and those from the blank were mostly more negative than the measured ones.", "threshold_shift_of_all_cells_V": {"mean": -0.354, "standard_error": 0.119, "cells": 121, "mean_from_the_stack_with_no_layer": -0.088}, "r2SCAN": {"vacuum_step_hafnia_less_silica_eV": -1.13, "slab_gap_eV": 3.987, "highest_filled_state_shares": {"O": 0.93, "Si": 0.0, "Hf": 0.06, "C": 0.01, "Al": 0.01}, "lowest_empty_state_shares": {"O": 0.4, "Si": 0.0, "Hf": 0.6, "C": 0.0, "Al": 0.0}, "threshold_shift_V": -0.455, "largest_force_left_eV_per_angstrom": 2.022, "dopants": {"Al": {"effective_coordination_number": 4.17, "oxygen_bond_angstrom": 1.811, "share_of_its_oxygens_on_Si": 0.0, "share_of_its_oxygens_on_Hf": 0.78}, "C": {"effective_coordination_number": 2.33, "oxygen_bond_angstrom": 1.204, "share_of_its_oxygens_on_Si": 0.07, "share_of_its_oxygens_on_Hf": 0.36}}, "Si_O_Si_bridges": 47, "oxygens_on_one_Si": 2, "O_O_bonds": 0}, "structure_from_the_learned_potentials": {"cell_angstrom": [10.5, 10.5, 30.0], "elements": "O O Si O O O O Si O O O Si O O O Si O Si Si O O O O O O O Si O Si Si O O O Si O O Si O Si O Si O O O O Si O O Si O Si O O O O Si O O Si O O Si Si O O Si Si O Si Si O O O Hf O Hf O Hf Hf Hf Hf Hf O O O O O Hf O O O O O O O Hf O Hf O Hf O Hf O O Hf O Hf O Hf O O O Hf O O O O Hf O O O O O Hf O Hf Hf O O O Hf O Hf O O O O Hf O Hf O O O O C O Al Al O O C C O C O O O O C O O O O C O O O", "tags": "01110110011110011111010011011001010100000110011000001100011110110000110111122212122222121112121122212221112212111122212212121121121111112222212111111111111111111111111", "positions_angstrom": [[8.967, 6.445, 8.332], [10.075, 9.827, 12.671], [1.011, 3.219, 13.483], [4.934, 6.785, 9.888], [9.405, 0.626, 8.218], [8.464, 6.033, 12.561], [9.268, 4.772, 10.446], [9.169, 3.607, 6.463], [5.308, 5.463, 5.504], [6.058, 2.178, 13.847], [7.745, 8.646, 12.692], [7.498, 7.201, 11.993], [3.63, 7.907, 11.867], [7.286, 8.563, 8.096], [1.901, 3.538, 7.745], [0.72, 0.329, 12.094], [8.4, 10.327, 10.662], [2.061, 4.393, 9.084], [9.655, 10.331, 9.61], [2.858, 9.486, 9.862], [4.008, 9.13, 7.585], [3.687, 4.63, 9.159], [6.119, 5.39, 7.937], [0.86, 5.498, 9.005], [4.609, 10.405, 11.56], [7.976, 0.804, 13.019], [3.455, 10.267, 8.58], [7.942, 3.447, 12.366], [3.307, 9.431, 11.426], [6.698, 5.622, 6.385], [3.082, 10.198, 5.423], [0.394, 0.457, 10.473], [2.336, 0.606, 7.756], [8.52, 9.99, 12.261], [7.866, 4.524, 6.038], [0.639, 1.72, 12.903], [9.377, 0.523, 6.591], [7.292, 7.122, 6.029], [1.704, 3.716, 6.142], [3.676, 7.601, 5.289], [1.979, 0.696, 6.161], [2.129, 10.081, 12.305], [5.969, 6.762, 12.28], [3.804, 6.419, 7.469], [4.608, 0.813, 9.103], [3.146, 3.776, 11.566], [6.395, 1.743, 11.131], [8.884, 2.026, 6.139], [8.414, 7.812, 9.006], [9.402, 3.874, 8.048], [4.685, 5.792, 8.66], [0.396, 0.261, 6.014], [1.865, 3.742, 10.542], [2.529, 3.507, 13.001], [2.661, 4.949, 5.579], [9.754, 5.168, 8.953], [0.123, 4.007, 5.781], [10.414, 4.231, 12.806], [7.125, 2.082, 12.537], [3.911, 5.208, 11.737], [7.751, 7.411, 10.414], [7.172, 8.71, 6.462], [9.054, 4.606, 12.043], [4.036, 2.519, 11.107], [8.358, 9.813, 6.093], [4.127, 9.036, 5.968], [3.829, 6.07, 5.886], [2.122, 2.226, 5.586], [4.579, 6.649, 11.471], [4.914, 1.246, 10.679], [5.762, 9.239, 5.796], [9.741, 8.753, 9.19], [8.882, 4.464, 19.085], [7.344, 2.992, 19.397], [5.525, 0.688, 15.478], [3.822, 9.464, 23.176], [0.321, 5.582, 24.656], [2.069, 1.627, 24.279], [3.58, 8.558, 19.384], [7.318, 4.22, 23.186], [5.535, 5.486, 20.572], [2.071, 6.879, 24.284], [9.06, 5.63, 22.704], [7.322, 8.028, 24.711], [9.058, 0.379, 22.693], [0.32, 8.025, 24.707], [3.731, 4.414, 21.025], [0.32, 4.216, 23.182], [7.448, 9.607, 20.9], [0.291, 9.75, 21.071], [7.258, 1.694, 20.912], [5.573, 8.349, 22.895], [0.865, 7.861, 17.407], [2.069, 5.629, 22.701], [1.786, 7.594, 20.16], [0.402, 8.766, 19.255], [7.318, 2.775, 24.709], [7.32, 9.466, 23.176], [9.067, 3.103, 22.892], [8.861, 5.766, 20.551], [9.069, 8.349, 22.892], [0.319, 9.465, 23.178], [7.315, 0.333, 24.65], [0.262, 4.771, 21.019], [7.57, 8.584, 19.014], [1.958, 6.234, 16.345], [9.066, 1.629, 24.278], [5.568, 3.103, 22.895], [2.161, 0.88, 20.624], [5.572, 5.632, 22.703], [4.179, 1.616, 20.198], [9.224, 9.858, 18.957], [0.189, 3.26, 19.336], [9.043, 1.974, 19.07], [3.822, 0.33, 24.649], [2.072, 3.1, 22.89], [0.32, 2.773, 24.702], [9.117, 0.605, 20.585], [5.567, 0.38, 22.691], [3.821, 8.024, 24.707], [7.31, 4.404, 21.098], [2.07, 8.35, 22.892], [7.003, 6.751, 19.961], [5.572, 6.879, 24.289], [5.492, 9.208, 19.218], [1.889, 4.122, 16.792], [5.568, 1.626, 24.279], [7.217, 9.489, 17.289], [4.079, 6.722, 20.021], [0.312, 0.332, 24.649], [5.684, 0.356, 20.479], [1.354, 0.316, 15.893], [2.139, 5.664, 20.482], [7.246, 1.956, 15.778], [2.09, 10.056, 19.081], [1.117, 3.469, 15.041], [7.317, 5.583, 24.666], [9.069, 6.88, 24.288], [3.817, 2.772, 24.709], [3.82, 4.216, 23.183], [2.067, 0.377, 22.696], [1.506, 5.028, 18.742], [3.82, 5.582, 24.658], [3.8, 9.754, 21.084], [0.209, 0.475, 15.955], [5.502, 3.972, 19.249], [3.852, 3.109, 19.239], [6.69, 0.579, 16.991], [0.276, 1.76, 20.853], [9.075, 7.162, 15.188], [4.751, 8.255, 15.058], [1.965, 7.266, 17.08], [9.432, 7.444, 19.708], [8.645, 7.105, 16.249], [3.801, 8.867, 14.813], [8.216, 7.014, 17.332], [9.556, 0.584, 16.004], [3.517, 3.384, 17.529], [6.279, 1.607, 15.021], [2.154, 2.714, 19.752], [4.714, 4.71, 15.176], [6.334, 1.362, 18.526], [3.085, 7.747, 17.526], [5.618, 4.748, 15.897], [5.703, 7.636, 15.303], [6.54, 4.783, 16.603], [0.564, 2.902, 17.498]]}, "structure_after_r2SCAN": {"cell_angstrom": [10.5, 10.5, 30.0], "elements": "O O Si O O O O Si O O O Si O O O Si O Si Si O O O O O O O Si O Si Si O O O Si O O Si O Si O Si O O O O Si O O Si O Si O O O O Si O O Si O O Si Si O O Si Si O Si Si O O O Hf O Hf O Hf Hf Hf Hf Hf O O O O O Hf O O O O O O O Hf O Hf O Hf O Hf O O Hf O Hf O Hf O O O Hf O O O O Hf O O O O O Hf O Hf Hf O O O Hf O Hf O O O O Hf O Hf O O O O C O Al Al O O C C O C O O O O C O O O O C O O O", "tags": "01110110011110011111010011011001010100000110011000001100011110110000110111122212122222121112121122212221112212111122212212121121121111112222212111111111111111111111111", "positions_angstrom": [[8.967, 6.445, 8.332], [9.997, 9.824, 12.655], [0.843, 3.187, 13.411], [4.894, 6.784, 9.896], [9.405, 0.626, 8.218], [8.42, 6.056, 12.563], [9.178, 4.802, 10.41], [9.169, 3.607, 6.463], [5.308, 5.463, 5.504], [5.884, 2.268, 13.733], [7.656, 8.678, 12.655], [7.451, 7.216, 11.983], [3.59, 7.889, 11.879], [7.286, 8.563, 8.096], [1.901, 3.538, 7.745], [0.668, 0.284, 12.064], [8.365, 10.371, 10.653], [2.067, 4.392, 9.085], [9.624, 10.334, 9.608], [2.854, 9.476, 9.854], [4.008, 9.13, 7.585], [3.693, 4.62, 9.157], [6.119, 5.39, 7.937], [0.86, 5.498, 9.005], [4.566, 10.395, 11.566], [7.877, 0.823, 13.035], [3.455, 10.267, 8.58], [7.858, 3.466, 12.342], [3.271, 9.414, 11.422], [6.698, 5.622, 6.385], [3.082, 10.198, 5.423], [0.382, 0.421, 10.449], [2.336, 0.606, 7.756], [8.443, 10.023, 12.254], [7.866, 4.524, 6.038], [0.567, 1.696, 12.813], [9.377, 0.523, 6.591], [7.292, 7.122, 6.029], [1.704, 3.716, 6.142], [3.676, 7.601, 5.289], [1.979, 0.696, 6.161], [2.072, 10.036, 12.292], [5.932, 6.736, 12.262], [3.804, 6.419, 7.469], [4.608, 0.813, 9.103], [3.07, 3.75, 11.616], [6.344, 1.752, 11.108], [8.884, 2.026, 6.139], [8.414, 7.812, 9.006], [9.402, 3.874, 8.048], [4.685, 5.792, 8.66], [0.396, 0.261, 6.014], [1.846, 3.722, 10.53], [2.378, 3.549, 13.044], [2.661, 4.949, 5.579], [9.754, 5.168, 8.953], [0.123, 4.007, 5.781], [10.345, 4.231, 12.67], [7.043, 2.1, 12.527], [3.858, 5.182, 11.75], [7.737, 7.415, 10.408], [7.172, 8.71, 6.462], [8.96, 4.63, 11.997], [3.951, 2.473, 11.184], [8.358, 9.813, 6.093], [4.127, 9.036, 5.968], [3.829, 6.07, 5.886], [2.122, 2.226, 5.586], [4.535, 6.625, 11.477], [4.867, 1.244, 10.689], [5.762, 9.239, 5.796], [9.726, 8.755, 9.207], [7.345, 4.666, 18.914], [5.811, 3.184, 19.148], [4.533, 1.223, 15.248], [2.247, 9.651, 23.014], [-1.255, 5.77, 24.494], [0.494, 1.815, 24.118], [2.018, 8.74, 19.25], [5.742, 4.407, 23.024], [3.991, 5.671, 20.434], [0.495, 7.067, 24.122], [7.485, 5.817, 22.543], [5.747, 8.215, 24.549], [7.483, 0.566, 22.531], [-1.255, 8.213, 24.545], [2.137, 4.561, 20.83], [-1.256, 4.404, 23.02], [5.87, 9.797, 20.772], [-1.267, 9.949, 20.868], [5.702, 1.903, 20.705], [3.998, 8.537, 22.734], [-0.645, 7.93, 17.259], [0.494, 5.816, 22.539], [0.19, 7.82, 19.972], [-1.192, 8.98, 19.017], [5.742, 2.962, 24.547], [5.744, 9.653, 23.014], [7.491, 3.291, 22.731], [7.322, 5.936, 20.393], [7.494, 8.537, 22.73], [-1.257, 9.652, 23.016], [5.739, 0.52, 24.489], [-1.302, 4.96, 20.845], [5.987, 8.727, 18.914], [0.516, 6.366, 16.168], [7.49, 1.816, 24.117], [3.993, 3.29, 22.733], [0.558, 1.022, 20.462], [3.996, 5.819, 22.541], [2.618, 1.815, 20.171], [7.594, 10.054, 18.791], [-1.335, 3.468, 19.108], [7.531, 2.174, 18.869], [2.246, 0.517, 24.487], [0.496, 3.287, 22.728], [-1.255, 2.96, 24.54], [7.552, 0.822, 20.419], [3.992, 0.567, 22.529], [2.245, 8.212, 24.545], [5.777, 4.601, 20.939], [0.495, 8.537, 22.73], [5.442, 6.917, 19.808], [3.996, 7.066, 24.127], [3.924, 9.379, 19.103], [0.569, 4.294, 16.677], [3.992, 1.813, 24.117], [5.573, 9.43, 17.103], [2.507, 6.933, 19.977], [-1.264, 0.52, 24.487], [4.131, 0.559, 20.318], [1.204, 0.539, 16.01], [0.578, 5.922, 20.36], [6.662, 1.537, 15.771], [0.524, 10.228, 18.882], [0.634, 3.371, 14.965], [5.741, 5.77, 24.505], [7.493, 7.067, 24.126], [2.241, 2.959, 24.547], [2.245, 4.404, 23.021], [0.492, 0.564, 22.534], [0.072, 5.2, 18.645], [2.244, 5.769, 24.496], [2.2, 9.934, 20.926], [0.064, 0.406, 16.205], [3.974, 4.145, 19.167], [2.286, 3.321, 19.259], [5.394, 0.63, 16.859], [-1.305, 1.972, 20.708], [7.569, 7.17, 15.118], [3.71, 8.105, 14.994], [0.474, 7.382, 16.931], [7.863, 7.637, 19.544], [7.077, 7.09, 16.155], [2.873, 8.885, 14.851], [6.598, 6.967, 17.216], [9.424, 0.256, 16.392], [2.094, 3.539, 17.537], [5.721, 1.659, 14.902], [0.571, 2.794, 19.524], [3.616, 4.607, 15.427], [4.881, 1.457, 18.322], [1.573, 7.893, 17.393], [4.423, 4.277, 16.163], [4.547, 7.306, 15.122], [5.319, 3.972, 16.834], [-0.978, 3.273, 17.216]]}, "run_times": ["melt and quench of 2 cells with the learned potential PET-MAD, 64 runs (167 atoms): 2,160 to 5,905 s each on 4 vCPUs (AMD EPYC, Intel Xeon).", "r²SCAN relaxation, 125 runs (167 atoms): 148 to 845 s each on 16 vCPUs (AMD EPYC, Intel Xeon).", "HSE06 single point, 4 runs (167 atoms): 375 to 515 s each on 16 vCPUs (AMD EPYC)."]}